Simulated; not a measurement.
{"formula": "Pb4CrSb3O13", "space_group": "R3m", "property": "relaxed structure and formation energy", "method": {"name": "r²SCAN+U (U = 1 eV on Cr)", "program": "dft", "known_error": "On oxides and halides with a U in our tests, it missed measured formation enthalpies by 0.03 eV per atom and volumes by 1% on average. Its competing phases and elements may have used any of our builds. Put on one zero, their energies agreed within 0.13 meV per atom in nine of ten, but about one magnetic run in fifty ended in another state."}, "notes": ["A learned potential took the relaxation's first steps, and DFT finished it. No distortion of lower symmetry was looked for, except any that an order of spins or orbitals brings, so the crystal may be unstable against one.", "The values with spin–orbit coupling rest on a further run, with no atom moved and the spins started along c. All the others leave it out. In our tests on four compounds of Pb, formation energies lay 0.12 eV per atom below measured enthalpies on average without the coupling, and 0.03 below with it.", "The hull is built from a list of measured and predicted phases of these elements, in the same method. Most of those were relaxed by a learned potential and then loosely by DFT, which in a few left the potential's cell as it was.", "The energies of the metals with a U, and of O₂, F₂ and Cl₂, each have a shift that is fitted to measured formation enthalpies.", "A label such as Pb1 counts that element's sites, in the structure's order.", "The formation energy is relative to fcc Pb, Cr's fitted energy, rhombohedral Sb and O₂'s fitted energy.", "Our list of phases has no other structure of this formula, so none was compared.", "The relaxed crystal is itself among the listed phases, one from the Materials Project.", "Its gap is called direct or indirect in the zone of the magnetic cell, which is twice as large as the crystal's primitive cell and folds its bands.", "In our tests on oxides, the gap in r²SCAN with a U missed measured ones by 0.5 eV on average, and was about as often too wide as too narrow.", "With spin–orbit coupling a gap in r²SCAN+U is usually too narrow, so it needn't be nearer the real one than the gap without.", "r²SCAN+U can choose the wrong magnetic order, or give one to a crystal that really has none."], "caution": "Some of these results are doubtful; see the notes after them.", "values": {"formation_energy_eV_per_atom": -1.701, "energy_above_hull_meV_per_atom": 0, "band_gap_eV": 1.04, "gap_is_direct": false, "least_direct_gap_eV": 1.07, "density_g_per_cm3": 8.38, "volume_Å3_per_atom": 13.72, "magnetic_order": "antiferromagnetic", "kind_of_order_is_decided_in_this_method": true, "net_moment_μB_per_formula_unit": 0.0, "formation_energy_with_spin_orbit_eV_per_atom": -1.636, "band_gap_with_spin_orbit_eV": 0.93, "dimensions_of_bonding": 3, "is_polar": true, "nearest_neighbours_Å": {"Sb–O": 1.95, "Cr–O": 2.0, "Pb–O": 2.27}, "neighbours": {"Pb1 and Pb2": "7 O (1 at 2.27 to 2.32 and 6 at 2.63 to 2.65 Å)", "Cr": "6 O (3 at 2.00 and 3 at 2.04 Å) [CrO₆ octahedron, angles 87 to 94°]", "Sb": "6 O at 1.95 to 2.01 Å [SbO₆ octahedron, angles 86 to 94°]", "O1": "4 Pb (1 at 2.27 and 3 at 2.32 Å)", "O2 and O4": "1 Sb at 1.95 to 1.96 Å, 1 Cr at 2.00 to 2.04 Å (Sb–O–Cr 136 to 137°) and 2 Pb at 2.63 to 2.65 Å", "O3 and O5": "2 Sb at 2.00 to 2.01 Å (136 to 137° apart) and 2 Pb at 2.63 to 2.64 Å"}, "shortest_distances_of_other_pairs_Å": {"Pb–Pb": 3.63, "Cr–Sb": 3.67, "Pb–Sb": 3.69, "Sb–Sb": 3.71, "Pb–Cr": 3.72}, "lowest_mixture_of_other_formulas": [{"formula": "Pb14Sb10O39", "space_group": "Amm2", "share_of_atoms": 0.833, "formation_energy_eV_per_atom": -1.575, "structure_is_by_analogy": true}, {"formula": "Cr2O3", "space_group": "R-3c", "share_of_atoms": 0.119, "formation_energy_eV_per_atom": -2.375, "structure_is_from": "the Materials Project"}, {"formula": "PbSb2O6", "space_group": "P-31m", "share_of_atoms": 0.048, "formation_energy_eV_per_atom": -1.651, "structure_is_from": "the Materials Project"}], "energy_above_that_mixture_meV_per_atom": -27}, "structure": {"cell": {"a": 7.445, "c": 18.005}, "sites": [["Pb", "3a", 0, 0, 0], ["Pb", "9b", 0.1643, 0.8357, 0.8364], ["Cr", "3a", 0, 0, 0.5015], ["Sb", "9b", 0.1662, 0.8338, 0.3357], ["O", "3a", 0, 0, 0.1261], ["O", "9b", 0.1305, 0.8695, 0.441], ["O", "9b", 0.1318, 0.8682, 0.6924], ["O", "9b", 0.2001, 0.7999, 0.2295], ["O", "9b", 0.2029, 0.7971, 0.9799]], "relaxed_in": "r²SCAN+U (U = 1 eV on Cr)", "before_relaxation": {"source": "a calculated one from the Materials Project", "space_group": "R3m", "cell": {"a": 7.547, "c": 18.249}, "sites": [["Pb", "3a", 0, 0, 0], ["Pb", "9b", 0.1647, 0.8353, 0.8356], ["Cr", "3a", 0, 0, 0.5009], ["Sb", "9b", 0.1663, 0.8337, 0.3349], ["O", "3a", 0, 0, 0.1259], ["O", "9b", 0.1316, 0.8684, 0.4405], ["O", "9b", 0.1324, 0.8676, 0.6921], ["O", "9b", 0.1998, 0.8002, 0.2286], ["O", "9b", 0.2022, 0.7978, 0.9785]]}}, "notes_on_the_results": {"notes": ["Through its 7 O, Pb1 shares edges with 3 Pb and 6 Sb, and corners with 3 Pb. Through its 7 O, Pb2 shares edges with 3 Pb, 2 Cr and 4 Sb, and corners with 3 Pb. Through its 6 O, Cr shares edges with 6 Pb, and corners with 6 Sb. Through its 6 O, Sb shares edges with 6 Pb, and corners with 2 Cr and 4 Sb (Sb–O–Sb 136 to 137°).", "The spins lie 7.4 Å or more apart and hardly couple, so they would be paramagnetic at all but the lowest temperatures.", "Occupations of the d shells' natural orbitals, out of 1 for each spin, with U = 1 eV on Cr: Cr, majority 0.98 × 3, 0.29 × 2 and minority 0.22 × 2, 0.09 × 2, 0.07.", "Its band edges weren't searched for again with spin–orbit coupling, so its gap with that may be too wide."]}, "run_times": {"relaxation_and_ground_state": ["The learned potential PET-OMat, first guess at the structure, which DFT may not use (21 atoms): 8 s on 4 vCPUs (Intel Xeon).", "r²SCAN+U single point, 3 runs (21 atoms, spin-polarised): from 30 s (3×3×3 k-mesh) to 36 s (4×4×4 k-mesh, light settings) on 4 vCPUs (Intel Xeon), summing to 98 s.", "r²SCAN+U single point, 4 runs (spin-polarised): from 16 s to 42 s (both of those: 42 atoms, 32 k-points, light settings) on 16 vCPUs (Intel Xeon), summing to 99 s.", "r²SCAN+U relaxation, 5 runs (spin-polarised): from 18 s (21 atoms, 4×4×4 k-mesh, 2 steps) to 1.7 min (42 atoms, 64 k-points, 2 steps) on 16 vCPUs (Intel Xeon), summing to 3.0 min.", "r²SCAN+U single point (21 atoms, 50 k-points, light settings): 26 s on 4 vCPUs (Intel Xeon).", "r²SCAN+U single point with band energies, 4 runs (42 atoms, spin-polarised): from 43 s (64 k-points, bands at 22 k-points) to 2.4 min (64 k-points, bands at 53 k-points) on 16 vCPUs, summing to 5.2 min.", "r²SCAN+U+SOC single point with band energies (42 atoms, 12 k-points, bands at 13 k-points): 2.0 min on 16 vCPUs (Intel Xeon).", "Together these used 3.3 vCPU-hours."]}}